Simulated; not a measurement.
{"formula": "ZnGa2Se4", "space_group": "P-42m", "property": "point defect", "of": {"defect": "Se on Zn's site"}, "method": {"name": "r²SCAN supercell at one k-point, searched from several starting structures in PBEsol, corrected for its size, and set against HSE06's band edges", "program": "VASP 6.6.1, with our DFT code for the band edges and the permittivity, and pydefect 0.10.1 for the correction"}, "notes": ["Charges from +4 to −2 were calculated, in a supercell of 56 atoms whose images lie 11.3 Å apart. There, at one mean-value k-point, away from Γ, VASP relaxed 24 defect structures with PBEsol, and then, with r²SCAN, the best at each charge that the defect held. A relaxation stops, often at its first step in the second functional, once it is predicted to gain under 4 meV more in the first or 8 meV in the second, and that gain is counted. One that runs out of steps may have up to 50 meV left. The size correction (after Kumagai and Oba) uses a static permittivity of 9.9 to 10.2 by axis.", "The remaining notes are on the crystal's structure and ground state.", "The gap in r²SCAN is typically 20 to 30% too narrow, by our tests."], "caution": "Some of these results are doubtful; see the notes after them.", "structure": {"cell": {"a": 5.463, "c": 5.635}, "sites": [["Zn", "1a", 0, 0, 0], ["Ga", "2f", 0.5, 0, 0.5], ["Se", "4n", 0.2659, 0.2659, 0.2394]], "relaxed_in": "r²SCAN", "starting_structure": "a calculated one from the Alexandria database"}, "values": {"host_band_gap_eV": 2.17, "stable_charges": [2, 1, 0, -1, -2], "transition_levels": [{"charges": "+2/+1", "above_valence_band_eV": 0.37, "below_conduction_band_eV": 1.8}, {"charges": "+1/0", "above_valence_band_eV": 0.73, "below_conduction_band_eV": 1.44}, {"charges": "0/-1", "above_valence_band_eV": 1.7, "below_conduction_band_eV": 0.47}, {"charges": "-1/-2", "above_valence_band_eV": 1.91, "below_conduction_band_eV": 0.26}], "formation_energy_with_fermi_level_at_valence_band_top_eV": {"+2": 0.41, "+1": 0.78, "0": 1.51, "-1": 3.22, "-2": 5.13}, "formation_energy_with_fermi_level_in_mid_gap_eV": 1.51, "growth_for_these_energies": {"favours_the_defect": "most", "chemical_potentials_from_elements_at_0_K_eV": {"Se": 0.0, "Zn": -1.82}, "in_equilibrium_with": ["elemental Se", "solid Ga₂Se₃ from the Materials Project"]}, "opposite_growth": {"chemical_potentials_from_elements_at_0_K_eV": {"Se": -0.87, "Zn": -0.83}, "in_equilibrium_with": ["solid ZnSe from the Materials Project", "solid GaSe from the Materials Project"], "adds_to_formation_energy_eV": 1.86}, "unpaired_electrons": {"+2": 0, "+1": 1, "0": 0, "-1": 1, "-2": 0}, "capture_of_a_carrier": {"charge_before": 1, "captures": "electron", "zero_phonon_line_eV": 1.44, "relaxation_energy_eV": 0.41, "mean_phonon_energy_meV": 23, "huang_rhys_factor": null, "classical_barrier_to_nonradiative_capture_eV": 0.65, "emission_peak_if_radiative_eV": 1.03, "emission_width_at_300_K_eV": 0.35}}, "ground_state": {"method": "r²SCAN", "program": "our DFT code", "energy_above_hull_meV_per_atom": 9, "magnetic_order": "none"}, "notes_on_the_results": {"notes": ["Aligned by the mean electrostatic potential, HSE06's valence-band top lies 0.29 eV below r²SCAN's, and its conduction-band bottom 0.22 eV above r²SCAN's, whose gap is 1.67 eV with the supercell's settings. Unless it is said below, a deep level stays put while those edges move, so its depth changes by that edge's shift.", "At a charge of +2, it has 4 Se at 2.53 to 2.73 Å, where Zn had 4 Se at 2.46 Å. At a charge of +1, with one unpaired electron and 79% of the atoms' spin on two Se, it has 4 Se at 2.56 to 3.10 Å, where Zn had 4 Se at 2.46 Å, and lies 0.6 Å off the site. At a charge of 0, it has 3 Se at 2.53 to 2.63 Å, where Zn had 4 Se at 2.46 Å (of which 1 Se is now 3.36 Å away), and lies 0.8 Å off the site. At a charge of −1, with one unpaired electron and 59% of the atoms' spin on one Se, it has 3 Se at 2.54 to 3.08 Å, where Zn had 4 Se at 2.46 Å (of which 1 Se is now 3.33 Å away), and lies 1.0 Å off the site. At a charge of −2, it has 2 Ga at 2.58 to 2.65 Å and 2 Se at 2.58 to 2.66 Å, where Zn had 4 Se at 2.46 Å (of which 2 Se are now 3.44 Å away), and lies 1.4 Å off the site, and one Se atom has moved 1.0 Å away from the defect's site.", "At a charge of +1 the defect can capture an electron from the conduction-band bottom, which frees 1.44 eV. The atoms then move, by 10.6 amu^½ Å in mass-weighted distance, and give 0.41 eV to phonons, so the emission peaks at 1.03 eV. Of that relaxation, 0.07 eV is the correction for the cell's size, mostly for the ions' polarisation beyond it. The motion and its forces are only those within the cell. By the forces that set off that motion, the phonons' mean energy is 23 meV, and so the Huang–Rhys factor is 18. That makes the band 0.23 eV wide at half its height in the cold, and 0.35 eV at 300 K. The two states' parabolas cross 0.65 eV up, which is the classical barrier to capture without light. Any error in HSE06's gap passes into these energies. Stiff modes rule the phonons' mean energy, and far softer ones the atoms' motion, so that Huang–Rhys factor can't be trusted. In our tests in GaN, this method's emission peaks were 0.15 to 0.9 eV too low.", "That near the conduction-band bottom, and at so high a charge, (−1/−2) may not lie in the gap at all, given the error of the correction for the cell's size.", "The charge −1 is stable by only 0.10 eV, which is within this method's error, so it may not be stable at all. Only the nearest neighbours are listed, so longer bonds may be left out.", "The remaining notes are on the crystal's structure and ground state.", "The crystal lies 9 meV per atom above another structure of this formula, one from the Materials Project in space group I-4."], "on_the_method": {"known_error": "This sort of defect wasn't checked systematically, but donors' levels deeper than 0.1 eV were 0.4 eV from measured ones on average, and anion vacancies' 0.6 eV; formation energies were 0.5 eV off for Schottky and Frenkel pairs, nearly all in halides, and a like calculation of neutral oxygen vacancies was 0.8 eV off."}}, "run_times": {"this_property": ["Our DFT code, r²SCAN single point (7 atoms, 54 k-points): 7 s on 4 vCPUs (Intel Xeon).", "Our DFT code, HSE06 single point with band energies, 2 runs (7 atoms, 54 k-points, bands at 1 k-point): 20 to 42 s each on 16 vCPUs.", "Our DFT code, r²SCAN single point with band energies (7 atoms, 108 k-points, bands at 4 k-points): 8 s on 4 vCPUs (Intel Xeon).", "Our DFT code, r²SCAN DFPT Γ-point phonons, permittivity and Born charges with their ground state (7 atoms, 5×5×5 k-mesh, further k-points of its own for the field's response): 29 s on 16 vCPUs (AMD EPYC).", "pydefect, finite-size charge corrections, 24 runs: 2 to 3 s each on 4 vCPUs (AMD EPYC), summing to 51 s.", "Its runs, timed or not, include those on the perfect crystal, and any on an element, but not those behind its hull of competing phases."]}}